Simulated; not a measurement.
{"title": "The binding of W–O pairs in Ru", "host": {"structure": "hexagonal close-packed", "space_group": "P6_3/mmc (194)", "sites_in_the_supercell": 96, "its_shortest_side_Å": 10.8}, "method": "Plane-wave PAW DFT in VASP 6.6.1, at 0 K and with no zero-point energy, in one periodic supercell of the ideal crystal. The learned potential PET-MAD proposed starts, and r²SCAN relaxed them. PBEsol and RPBE are single points on those structures, scaled to each one's own volume, and might themselves prefer others. All three share r²SCAN's corrections for a denser k-mesh and for elastic images. Relaxations were at a fixed lattice, at 420 eV on a 3×3×2 shifted mesh. The pairs' began shaken, and any symmetry that they nearly ended with was then made exact. The guests' values are from final single points at 500 eV, on a 4×4×4 shifted mesh, with Gaussian smearing of 0.2 eV extrapolated to none. The denser mesh is 6×6×6 shifted, with r²SCAN's density held, so VASP warns of its stress and forces, which aren't used. The ratios of the host's axes are r²SCAN's in our DFT code, another code. The potential relaxed 42 placings of the pair, and r²SCAN 5 of those: the nearest few, and the potential's lowest. So a lower form, or a bound one further apart, can have been missed. Of the forms that the potential's lowest led to, 1 lay over 0.12 eV above r²SCAN's lowest at the relaxations' settings, and went no further. Sites are compared without the correction for images, with a replaced atom going to the bulk. Alone, W was first relaxed without spin, and then given a starting moment in the final point. No lone moment over 0.15 μB lasted, and the pairs ran without spin. A run with spin began with a few cycles of PBEsol+U, which aren't meant to converge, so that its moments started full. No value has a U.", "definitions": "A binding energy is the total energy of the two lone guests' cells, less that of the pair's cell and the perfect one, so it's positive where they attract. It's corrected for each cell's elastic energy with its periodic images, by point dipoles in an anisotropic continuum, from r²SCAN's stresses and stiffness in all three methods. Each guest is on the site that r²SCAN found lowest for it alone, of those listed as tried, and may shift in a pair. Only the lowest place of each sort is given, and another, such as a second kind of void, can lie within 0.03 eV. The host lacks only the atoms that the guests replace. No further vacancy, antisite or third guest takes part, and nothing precipitates, though any of those may lie far lower. Spins are collinear, with no spin–orbit coupling. A relaxation volume is that by which the free crystal would swell, and a moment is that in the atom's own sphere. A guest's neighbours are the host's atoms up to 0.35 Å beyond its nearest. A lone guest's offset of under 0.1 Å from its site may only be left from a shaken start.", "lab_check": "Pairs of a substitutional and an interstitial guest missed our mark against measurements. For O with Ti, V and Ta in Nb, r²SCAN binds too weakly by 0.19, 0.14 and 0.24 eV (27, 25 and 80%), so its mean error is 37% of their mean binding, where the mark was 30%. The signs and the order are right. Those measurements (Lauf and Altstetter, Acta Metall. 27, 1979) rest on a model of trapping in alloys of a few per cent. No other host, and no interstitial but O, was checked.", "known_errors": "The cell's size is probably the largest error. Going from 108 to 256 atoms moved r²SCAN's binding energy of the closest pair by 0.004 eV (2%) for Al–Al in Cu and 0.005 (10%) for Cu–Cu in Al, but by 0.08 (48%) for Ti–O in Al, whose greatest fell by 0.06 (60%). So one of under about 0.1 eV may be the cell's, even where the methods agree. Relaxing at the coarser settings can leave 0.02 eV, which is 20% of a weak binding of 0.1 eV. In five cases, denser meshes moved r²SCAN's by up to 0.024 eV (at most 14% of a case's largest), and the other two methods', with the shared correction, by up to 0.04 (at most 42%). In two, a higher cutoff with harder datasets moved them by up to 0.008 eV (5%). Those tests moved a lone guest's relaxation volume by up to 1.3 Å³ (20%). A harder search with the same potential, from another seed, found no lower pair in 6 of 6 cases. All these tests were in Al or Cu, but for one of the self-consistent mesh in Mo. Halving the smearing moves a binding energy by 0.005 eV on average (5% of a weak one), and by up to 0.025. No second code has repeated these values.", "host's_volume_per_atom_Å³": {"r²SCAN": 13.56, "PBEsol": 13.33, "RPBE": 13.97}, "lone_guests_in_r²SCAN": {"W": {"site": "in place of Ru", "neighbours_Å": "6 Ru at 2.66, 6 Ru at 2.72", "off_its_site_Å": 0.0, "Bader_charge": 0.88, "moment_μB": 0.0, "relaxation_volume_Å³": 2.4, "principal_elastic_dipoles_eV": [4.7, 4.7, 6.0]}, "O": {"site": "between the sites", "other_sites_tried_eV_above_it": {"off-centre in a vacancy of Ru": 0.26}, "neighbours_Å": "1 Ru at 1.88, 3 Ru at 1.91", "Bader_charge": -0.96, "relaxation_volume_Å³": 11.0, "principal_elastic_dipoles_eV": [19.2, 19.2, 32.4]}}, "pairs": [{"distance_Å": 1.9, "binding_energy_eV": {"r²SCAN": 0.22, "PBEsol": 0.179, "RPBE": 0.204}, "of_which_the_corrections_eV": {"for_images": 0.026, "to_the_densest_mesh": -0.021}, "r²SCAN": {"shared_neighbours": 0, "change_in_relaxation_volume_Å³": 0.2, "host's_largest_move_Å": 0.23, "W": {"neighbours_Å": "3 Ru at 2.46, 6 Ru at 2.76", "off_its_site_Å": 0.38, "Bader_charge": 1.14}, "O": {"neighbours_Å": "3 Ru at 1.91", "Bader_charge": -1.04}}}, {"distance_Å": 1.92, "binding_energy_eV": {"r²SCAN": 0.378, "PBEsol": 0.359, "RPBE": 0.357}, "of_which_the_corrections_eV": {"for_images": 0.022, "to_the_densest_mesh": -0.02}, "r²SCAN": {"shared_neighbours": 0, "change_in_relaxation_volume_Å³": -0.1, "host's_largest_move_Å": 0.38, "W": {"neighbours_Å": "2 Ru at 2.54, 2 Ru at 2.58, 1 Ru at 2.70, 4 Ru at 2.74", "off_its_site_Å": 0.23, "Bader_charge": 1.12}, "O": {"neighbours_Å": "1 Ru at 1.87, 2 Ru at 1.91", "Bader_charge": -1.03}}}, {"distance_Å": 2.81, "binding_energy_eV": {"r²SCAN": -0.102, "PBEsol": -0.07, "RPBE": -0.092}, "of_which_the_corrections_eV": {"for_images": 0.028, "to_the_densest_mesh": -0.017}, "r²SCAN": {"shared_neighbours": 3, "change_in_relaxation_volume_Å³": -0.2, "host's_largest_move_Å": 0.37, "W": {"neighbours_Å": "3 Ru at 2.63, 3 Ru at 2.71, 6 Ru at 2.75", "off_its_site_Å": 0.05, "Bader_charge": 0.87}, "O": {"neighbours_Å": "1 Ru at 1.88, 3 Ru at 1.91", "Bader_charge": -0.96}}}, {"distance_Å": 3.14, "binding_energy_eV": {"r²SCAN": -0.076, "PBEsol": -0.055, "RPBE": -0.07}, "of_which_the_corrections_eV": {"for_images": 0.021, "to_the_densest_mesh": -0.018}, "r²SCAN": {"shared_neighbours": 2, "change_in_relaxation_volume_Å³": -0.1, "host's_largest_move_Å": 0.37, "W": {"neighbours_Å": "1 Ru at 2.62, 1 Ru at 2.65, 1 Ru at 2.67, 1 Ru at 2.68, 1 Ru at 2.69, 1 Ru at 2.70, 3 Ru at 2.71, 1 Ru at 2.74, 1 Ru at 2.75, 1 Ru at 2.76", "off_its_site_Å": 0.03, "Bader_charge": 0.85}, "O": {"neighbours_Å": "1 Ru at 1.88, 3 Ru at 1.91", "Bader_charge": -0.96}}}], "greatest_binding_energy_of_these_eV": {"r²SCAN": 0.378, "PBEsol": 0.359, "RPBE": 0.357}, "the_methods'_agreement": {"r²SCAN's_lowest_form_within_0.15_Å_of_the_closest": "attracts in r²SCAN, PBEsol and RPBE", "each_method's_lowest_form": "attracts in r²SCAN, PBEsol and RPBE", "methods_that_prefer_another_form_than_r²SCAN's_by_over_0.02_eV": "none"}, "pairing_constant": {"about": "The number of pairs over the product of the lone guests' numbers, all three counted per host atom, in a dilute solution at equilibrium. It's summed over the listed forms that bind, each by its number of orientations, and has no vibrational or magnetic entropy, so it's good only to an order of magnitude at best. It's less sure where a lone guest rattles on its site, as F does in Cu, whose 24 orientations could as well count as one. The guests may not move fast enough to reach it.", "log10_at_100_°C": {"r²SCAN": 5.6, "PBEsol": 5.3, "RPBE": 5.3}, "log10_at_400_°C": {"r²SCAN": 3.3, "PBEsol": 3.2, "RPBE": 3.2}}, "atoms_near_r²SCAN's_lowest_pair_Å": "W 0.00 0.00 0.00; O 1.52 -0.88 -0.78; Ru 1.51 -0.87 -2.66; Ru 1.51 -2.63 -0.01; Ru 3.03 0.01 -0.01; Ru 0.16 1.51 2.03; Ru -1.23 -0.89 2.03; Ru -1.21 2.28 -0.15; Ru -2.58 -0.09 -0.15; Ru 1.53 -0.88 2.04; Ru 0.15 1.49 -2.30; Ru -1.22 -0.87 -2.30; Ru 1.53 2.27 -0.14; Ru -1.21 -2.46 -0.14; Ru 2.86 -3.22 -2.30; Ru 4.22 -0.86 -2.30; Ru 2.87 1.48 -2.30; Ru 0.16 -3.22 -2.30; Ru 4.22 -2.43 -0.13", "doubts": ["Some of these results are doubtful; see the notes after them."], "notes_on_the_results": {"doubts": ["r²SCAN's binding energy is still -0.08 eV in the farthest form, so further shells, and the guests' periodic images, may matter too."]}, "run_times": ["a reference's energy against its size, by r²SCAN in VASP (2 atoms): 155 s on 32 vCPUs (AMD EPYC).", "a reference's energy against its size, by PBEsol in VASP (2 atoms): 89 s on 32 vCPUs (AMD EPYC).", "a reference's energy against its size, by RPBE in VASP (2 atoms): 108 s on 32 vCPUs (AMD EPYC).", "a relaxation by r²SCAN at the quick settings, in VASP, 12 runs (96 to 97 atoms): 1,445 to 8,890 s each on 32 vCPUs (AMD EPYC, Intel Xeon).", "the strained host, for its stiffness, by r²SCAN in VASP, 6 runs (2 atoms): 556 to 1,048 s each on 32 vCPUs (AMD EPYC).", "tests of the perfect cell for a distortion and a moment, by r²SCAN in VASP (96 atoms): 9,716 s on 32 vCPUs (AMD EPYC).", "a single point by r²SCAN at the final settings, and on a denser mesh with its density held, in VASP, 8 runs (96 to 97 atoms): 3,997 to 17,641 s each on 32 vCPUs (AMD EPYC, Intel Xeon).", "a search with the learned potential PET-MAD, 6 runs: 31 to 154 s each on 8 vCPUs (AMD EPYC, Intel Xeon).", "a single point by PBEsol at the final settings, in VASP, 7 runs (96 to 97 atoms): 807 to 4,791 s each on 32 vCPUs (AMD EPYC, Intel Xeon).", "a single point by RPBE at the final settings, in VASP, 7 runs (96 to 97 atoms): 623 to 6,327 s each on 32 vCPUs (AMD EPYC, Intel Xeon)."]}